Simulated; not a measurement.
{"fragment": "C2", "formula": "C2", "face": "CsCl-type RuSi(110)", "about": "Part of a network of reactions for the thermal atomic layer deposition of RuSi on itself. The slab was cut from the crystal at rev-vdW-DF2's lattice (a = 2.931 Å), and is 6.3 Å thick, with its lowest 50% of atoms held and Ru and Si outermost. In rev-vdW-DF2 it had the lowest surface energy of 8 endings of 5 low-index faces that aren't polar, each in its smallest cell, at chemical potentials midway between those of the film's equilibria with its two neighbouring solids. In rev-vdW-DF2's tests of this slab with Cl, CO and an adatom, a finer k-mesh than the energies' moved an energy of adsorption by up to 0.03 eV (1.5%), a wider cell (where the site was the same) by 0.02 eV (1.1%), and more held layers by 0.04 eV (2.2%), where the percentages are of those energies' mean size. The film is taken to be this form of the crystal, though it may grow in another, or be amorphous.", "method": "Plane-wave PAW DFT. rev-vdW-DF2 made the structures and vibrations, from starts that learned potentials proposed, and r²SCAN+rVV10, optB88-vdW and RPBE are single points on those structures. optB88-vdW is close kin to rev-vdW-DF2, so their agreement shows little, and RPBE has no dispersion, so it binds large fragments too weakly. A star marks what is adsorbed. Each fragment is alone in its cell on a clean face, where a film that grows is crowded and rough. Energies are electronic, with no zero-point energy unless they say so. The slab is Ru32Si32, with its lowest 32 atoms held, in a cell of 0.97 nm² by 20 Å, with a dipole correction. Its k-mesh is 2×2 shifted for structures and 3×3 for energies, which are extrapolated from a Gaussian smearing of 0.2 eV. Each energy had a search for lower electronic states. rev-vdW-DF2's also tested for a magnet, and the other methods have spin only where it found one. Free molecules and solids were relaxed in rev-vdW-DF2 too, in cells and meshes of their own, and each method has one cutoff for them and the slab. Atoms count as bonded within 1.22 times the sum of their covalent radii plus 0.1 Å, and hollows of different stacking aren't told apart. Wavenumbers are with the slab held still, so by the reduced mass the stretch of a bond to one of its atoms is too low, by up to about half where that atom is much the lighter.", "search": "The learned potential PET-MAD relaxed 40 starts, which were made by docking it at random sites. It then tried 16 changes to the lowest. Another learned potential relaxed 48 more starts. DFT relaxed 2 of the proposed structures.", "known_errors": ["Against 9 binding energies of H, O and small molecules on Ru, Rh and Ir, derived from measurements, the mean absolute error was 0.33 eV (29% of the mean size) in rev-vdW-DF2, 0.49 (43%) in r²SCAN+rVV10, 0.33 (29%) in optB88-vdW and 0.29 (25%) in RPBE. In rev-vdW-DF2, all of them were too strong. RPBE's error is mostly that of NH₃ and two alkanes, which it binds too weakly or not at all. In rev-vdW-DF2, 7 differences between them of over 0.2 eV (0.61 on average) were 25% off, and 100% had the right sign. So rev-vdW-DF2 missed our pass mark (0.2 eV and 25%, with differences under 50% off and 85% right in sign). Trends between faces are barely tested. No measured case had a halogen, a precursor or a large ligand, or was on Mo or a compound.", "No measured case had B, Si, P, a bare cluster or a C–C scission, and the error in an energy of formation grows with each atom.", "A random 75 early fragments were searched again, about three times as hard and from another seed. In rev-vdW-DF2 that found a state over 0.1 eV lower (3% of a mean formation energy) in 6 of them, by at most 0.8 eV. The larger ones among them had had about 50 to 65 starts on PET-MAD, where later ones have 112."], "formation_energy_eV": {"reaction": "2 CH4(g) → C2* + 4 H2(g)", "rev-vdW-DF2": 4.33, "r²SCAN+rVV10": 4.77, "optB88-vdW": 4.23, "RPBE": 4.92, "range": "0.69 eV, 15% of their mean size (0.54 eV without RPBE)", "signs": "agree"}, "formation_energy_per_atom_eV": {"rev-vdW-DF2": 2.16, "r²SCAN+rVV10": 2.39, "optB88-vdW": 2.12, "RPBE": 2.46}, "in_rev-vdW-DF2": {"bonded": "C to 2 Ru and 1 Si (×2)", "bonds_to_the_slab_Å": {"C1–Si(s)": [1.84], "C1–Ru(s)": [2.22, 2.22], "C2–Si(s)": [1.84], "C2–Ru(s)": [2.22, 2.22]}, "own_bonds_Å": {"C1–C2": 1.34}, "bader_charge_e": -1.91, "bader_charges_e": {"C1": -0.96, "C2": -0.96}, "work_function_eV": {"clean": 5.14, "with_it": 5.21}, "d_band_centre_of_the_bonded_atoms_when_clean_eV": -1.33, "largest_move_of_a_slab_atom_Å": 0.51, "wavenumbers_cm-1": "265 325 398 420 561 1489", "poses_and_their_eV_above_it_on_the_structures_mesh": [["C to 2 Ru and 1 Si (×2)", 0.0], ["C to 1 Ru and 2 Si (×2)", 0.51]], "structure_Å": "C1 0.00 0.00 1.41; C2 -1.09 0.78 1.40; Si(s) 1.30 -0.92 0.47; Ru(s) -1.37 -0.78 -0.16; Ru(s) 0.28 1.55 -0.16; Si(s) -2.39 1.69 0.47"}, "run_times": ["a search for a fragment's poses with the learned potential PET-MAD (66 atoms): 64 s on 16 vCPUs (AMD EPYC).", "relaxations with a learned potential, and not DFT (66 atoms): 9 s on one shared H100.", "rev-vdW-DF2 relaxation of a slab, 3 runs (64 to 66 atoms): 22 to 47 s each on 16 vCPUs (AMD EPYC).", "rev-vdW-DF2 single point on a slab, with a search for lower electronic states, 3 runs (64 to 66 atoms): 17 to 189 s each on 16 vCPUs (AMD EPYC).", "r²SCAN+rVV10 single point on a slab, with a search for lower electronic states, 2 runs (64 to 66 atoms): 59 to 117 s each on 16 vCPUs (AMD EPYC, Intel Xeon).", "optB88-vdW single point on a slab, with a search for lower electronic states, 2 runs (64 to 66 atoms): 28 to 34 s each on 16 vCPUs (AMD EPYC).", "RPBE single point on a slab, with a search for lower electronic states, 2 runs (64 to 66 atoms): 24 to 49 s each on 16 vCPUs (AMD EPYC, Intel Xeon).", "rev-vdW-DF2 force constants of an adsorbate by finite differences in the DFT code (66 atoms): 121 s on 16 vCPUs (AMD EPYC)."]}